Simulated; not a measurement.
{"formula": "KAtBr4", "space_group": "I4/mcm", "property": "refractive index and optical absorption", "method": {"name": "r²SCAN+rVV10 by independent particles, moved to HSE06's gap, without excitons, local fields, phonons or spin–orbit coupling", "program": "dft", "known_error": "In our tests on 54 crystals with direct gaps over 1.2 eV, it missed the refractive index measured below the gap by 3% on average, while Abbe numbers were about a quarter too high, and absorption near the edge was often only half the measured."}, "notes": ["If p, d or f levels of At form a band edge, spin–orbit coupling mixes them, which can brighten a weak or forbidden transition, though not one that parity forbids.", "The onsets share the error of HSE06's gap. We have no test against measurement on compounds of Po or At, and in our tests on 56 of Tl, Pb or Bi, HSE06 without spin–orbit coupling missed the measured gap by 0.5 eV on average, and was usually too wide.", "Coordinates of k are in the reciprocal axes of the conventional cell.", "The remaining notes are on the crystal's structure and ground state.", "Nearly all the compounds of At from which the hull is built are copies of like elements' compounds, so a missing competing phase is likelier than usual.", "Spin–orbit coupling, left out unless a result names it, is strong in At. In our r²SCAN tests it raised four astatides' formation energies by 0.2 eV per At atom, lowered KAtF₄'s by as much, and narrowed the astatides' gaps by up to 0.9 eV.", "The gap of a halide in r²SCAN+rVV10 is typically 25 to 35% too narrow, by our tests."], "caution": "Some of these results are doubtful; see the notes after them.", "values": {"refractive_index_at_long_wavelengths": 2.2, "electronic_permittivity": 4.85, "refractive_index_at_589_nm": 2.42, "refractive_index_at_589_nm_by_polarisation": {"across c": 2.25, "along c": 2.73}, "birefringence_at_long_wavelengths": 0.361, "birefringence_at_589_nm": 0.482, "abbe_number": 6.4, "onset_of_direct_absorption_at_1_per_μm_eV": 2.9, "onset_above_band_gap_eV": 0.13, "onset_of_direct_absorption_at_10_per_μm_eV": 3.32, "direct_absorption_at_589_nm_per_μm": 0, "efficiency_of_an_ideal_solar_cell_0.5_μm_thick_by_direct_absorption_percent": 5.2}, "structure": {"cell": {"a": 7.898, "c": 14.102}, "sites": [["K", "4a", 0, 0, 0.25], ["At", "4d", 0, 0.5, 0], ["Br", "16l", 0.1763, 0.6763, 0.1362]], "relaxed_in": "r²SCAN+rVV10", "starting_structure": "a guess, made by putting other elements into another crystal's structure, with its cell estimated from like compounds, by learned potentials and a fit to DFT's volumes"}, "ground_state": {"method": "r²SCAN+rVV10", "program": "dft", "energy_above_hull_meV_per_atom": 0, "magnetic_order": "none"}, "notes_on_the_results": {"notes": ["Every transition is moved up by 0.67 eV, which makes the least direct gap 2.82 eV, as in HSE06. The band gap in HSE06 is 2.77 eV, and without phonons nothing is absorbed between the two.", "The transition across r²SCAN+rVV10's least direct gap, at the zone-boundary point k = (0, 0, 1), is forbidden or nearly so: its Kane energy 2|p|²/m is under 0.01 eV. The first transition at that point whose mean Kane energy is 1 eV or more lies 0.38 eV higher.", "The polarisations' onsets lie close together: their spread, from where one reaches 1 per μm to where all do, is 0.07 eV.", "Up to 10 eV, the mean ε₂, smoothed by 0.1 eV, has a peak of 13 at 3.9 eV.", "Sunlight (AM1.5G) offers 3.3 mA/cm² above the band gap of 2.77 eV, of which a film 500 nm thick on a mirror, with no reflection at its front, absorbs 2.3. With only the radiative loss of a perfect absorber with that gap, a film's efficiency would be 5.2%.", "Spin–orbit coupling, which is left out, narrows the least direct gap by 0.21 eV, and may move the onsets by as much. The Abbe number would be lower, with the edge so near to blue light."]}, "run_times": {"this_property": ["HSE06 single point with band energies (12 atoms, 3×3×3 k-mesh, bands at 7 k-points): 37 s on 16 vCPUs (Intel Xeon).", "r²SCAN+rVV10 single point with independent-particle optics, 2 runs (12 atoms, 36 k-points): 57 s (1 k-point for the optics, 26 empty bands) and 6.0 min (75 empty bands, k·p interpolation between the k-points) on 4 vCPUs (Intel Xeon).", "Together these used 38 vCPU-minutes."]}}